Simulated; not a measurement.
{"property": "binding energies and charge levels of a defect pair", "host": "rutile SnO₂", "formula": "SnO2", "space_group": "P4_2/mnm", "defect": "Ta on a site of Sn next to a vacancy of O", "symbol": "Ta_Sn–v_O", "method": "The defects' values and the gaps are calculated by DFT, and not measured. The main ones are the hybrid HSE06's, with PBE0's and r²SCAN's beside them where those were obtained. The program is the DFT code, a plane-wave PAW code, at 420 eV, with one mean-value k-point in each supercell. In every functional the cell is held at r²SCAN's lattice, and the host's sites and the distances between them are r²SCAN's. At each charge r²SCAN relaxed many starts in the small cell (sites, bonds made or broken, spins and random moves), and the best of those in the main cell. HSE06 then relaxed the best few at the charges that might be stable, with further starts where a carrier might settle on one atom. PBE0, whose gap is wider, relaxed HSE06's lowest states again. Charged cells have Kumagai and Oba's correction (Phys. Rev. B 89, 195205), by our own code, with the static permittivity. Band edges are the perfect crystal's in the same functional, a hybrid's from a coarse mesh plus r²SCAN's change to a fine one, and they aren't shifted to the measured gap. As a check of the size, r²SCAN's lowest structures were relaxed again in the large cell. There is no spin–orbit coupling, dispersion term or vibrational energy. Each run's spin is collinear and fixed. Open shells with no net spin were tried only on dangling bonds in a covalent crystal, or where some moments had turned over by themselves. Holes on separate anions were mostly tried only with parallel spins, so their net spin is undecided.", "known_error": "Against 60 measured levels of pairs, most of them in Si and none a deep one in an oxide, this method's HSE06 missed by 0.09 eV on average and by at most 0.42, so close levels or spins may be in the wrong order, and 14 of the 60 came out metastable or at or beyond a band's edge. Against 18 measured binding energies HSE06 missed by 0.21 eV on average and by at most 0.74, nearly always binding too strongly. Other functionals' values weren't checked against measurements. Levels in wide-gap oxides and nitrides are probably less sure, since they move with the share of exact exchange. The large cell moved about 95% of r²SCAN's levels and bindings by 0.09 eV or less, though it tends to move a layered host's further. Searching 61 defects again, with three times the random moves, found a lower state in HSE06 for 5 of them, by 0.2 to 0.5 eV, and at 7 of 183 stable charges.", "definitions": "The two parts are nearest neighbours of their kinds of site, and an interstitial lies beside its partner or on an atom beside it. A binding energy is the separate parts' energy less the pair's, so it's positive where they attract. At a fixed charge the parts share it in the cheapest way that their counted states allow, which may leave a hole (h⁺) or an electron (e⁻) to the crystal. At a given Fermi level each has its own stable charge, and electrons come and go at that level. A neutral defect is the lowest of its neutral state and its charged ones with their carriers given to the crystal, at the band's edge or self-trapped. Each charge has the lowest sites, shape and spin that were found for it, so a level may join states on unlike sites. Levels are thermodynamic. Stable charges, structures and unlabelled values are HSE06's. A level at or just beyond an edge is of a localised state, and may lie inside the real gap, above all where HSE06's is too narrow. Another functional's values are for the same charges, from its own valence band, and may lie outside its own gap. They're left out where no such state was obtained in it, or its lowest isn't counted. A state isn't counted if a carrier has over 30% of its weight spread on the far half of the atoms, so shallow, hydrogen-like levels are missing, and such a donor or acceptor shows as charged across the gap. Nor is one in which the host breaks down at an extreme charge, by joining its anions with more holes than the parts bring or by further atoms leaving their sites, though most that have a milder charge's shape do count, as do most pairs with v_O at +2. Such states weren't searched in full. A state's energy is its cell's less the perfect cell's, with its electrons exchanged at the valence band's top and no reservoir for its atoms. Its nearest atoms are in Å from its middle. An atom's moment is the spin in its share of the cell, which can be a neighbour's dangling bond's. A small v is a vacancy.", "notes_with_values_in_HSE06_unless_they_name_another_method": [], "band_gap_eV": {"HSE06": 2.84, "PBE0": 3.55, "r2SCAN": 1.77}, "binding_energies": {"at_fixed_charge": [{"reaction": "Ta_Sn(+1) + v_O(+2) → Ta_Sn–v_O(+3)", "binding_eV": {"HSE06": -0.77, "PBE0": -0.78, "r2SCAN": -0.75, "r2SCAN_in_the_large_cell": -0.8}}, {"reaction": "Ta_Sn(+1) + v_O(0) → Ta_Sn–v_O(+1)", "binding_eV": {"HSE06": -0.41, "PBE0": -0.41, "r2SCAN": -0.46, "r2SCAN_in_the_large_cell": -0.5}}], "by_fermi_level_in_HSE06": [{"fermi_level": "the valence band's top", "reaction": "Ta_Sn(+1) + v_O(+2) → Ta_Sn–v_O(+3)", "binding_eV": {"HSE06": -0.77}}, {"fermi_level": "mid-gap", "reaction": "Ta_Sn(+1) + v_O(+2) → Ta_Sn–v_O(+3)", "binding_eV": {"HSE06": -0.77}}, {"fermi_level": "the conduction band's bottom", "reaction": "Ta_Sn(+1) + v_O(0) → Ta_Sn–v_O(+1)", "binding_eV": {"HSE06": -0.41}}], "between_neutral_defects_in_HSE06": {"binding_eV": {"HSE06": -0.41}, "with_their_carriers_in_the_crystal": ["Ta_Sn–v_O(+1)", "Ta_Sn(+1)"]}, "further_apart_in_r2SCAN": {"charge": 3, "about": "Some pairings beyond nearest neighbours, on the nearest pair's kinds of site, each relaxed once at its spin, with no search. A negative energy means that it's bound more strongly.", "pairings": [{"sites_apart_Å": 3.61, "energy_above_the_nearest_pair_eV": {"r2SCAN": -0.23}}, {"sites_apart_Å": 3.81, "energy_above_the_nearest_pair_eV": {"r2SCAN": -0.05}}, {"sites_apart_Å": 4.26, "energy_above_the_nearest_pair_eV": {"r2SCAN": -0.26}}, {"sites_apart_Å": 4.26, "energy_above_the_nearest_pair_eV": {"r2SCAN": -0.25}}, {"sites_apart_Å": 4.67, "energy_above_the_nearest_pair_eV": {"r2SCAN": -0.11}}, {"sites_apart_Å": 4.83, "energy_above_the_nearest_pair_eV": {"r2SCAN": -0.26}}, {"sites_apart_Å": 4.83, "energy_above_the_nearest_pair_eV": {"r2SCAN": -0.24}}]}}, "stable_charges_in_HSE06": [3, 1], "charge_transition_levels": [{"transition": "(+3/+1)", "above_valence_band_eV": {"HSE06": 2.26, "PBE0": 2.65, "r2SCAN": 1.31, "r2SCAN_in_the_large_cell": 1.31}, "below_conduction_band_in_HSE06_eV": 0.58}], "levels_of_metastable_charges_between": [{"transition": "(+3/+2)", "above_valence_band_eV": {"HSE06": 2.26, "PBE0": 2.66, "r2SCAN": 1.26, "r2SCAN_in_the_large_cell": 1.25}, "below_conduction_band_in_HSE06_eV": 0.58}, {"transition": "(+2/+1)", "above_valence_band_eV": {"HSE06": 2.25, "PBE0": 2.64, "r2SCAN": 1.37, "r2SCAN_in_the_large_cell": 1.36}, "below_conduction_band_in_HSE06_eV": 0.59}], "parts_alone": {"Ta_Sn": {"stable_charges_in_HSE06": [1], "charge_transition_levels": []}, "v_O": {"stable_charges_in_HSE06": [2, 1, 0], "charge_transition_levels": [{"transition": "(+2/+1)", "above_valence_band_eV": {"HSE06": 2.41, "PBE0": 2.81, "r2SCAN": 1.4, "r2SCAN_in_the_large_cell": 1.39}, "below_conduction_band_in_HSE06_eV": 0.43}, {"transition": "(+1/0)", "above_valence_band_eV": {"HSE06": 2.47, "PBE0": 2.86, "r2SCAN": 1.52, "r2SCAN_in_the_large_cell": 1.51}, "below_conduction_band_in_HSE06_eV": 0.37}]}}, "states": [{"method": "HSE06", "charge": 3, "stable_for_fermi_levels_eV": [0.0, 2.26], "net_spin_μB": 0, "structure": "One Ta lies 0.34 Å from a 6-fold site of Sn, with 5 O at 1.82 to 1.97 Å. A 3-fold site of O is empty, 2.39 Å from the Ta.", "energy_eV": {"HSE06": -3346.161}, "of_which_Kumagai_Oba_correction_eV": 1.226, "nearest_atoms": ["Ta 0.85 -0.85 0.00", "O 2.13 -2.14 0.00", "O -0.32 -1.45 1.46", "O -0.32 -1.45 -1.46", "O 1.44 0.33 1.46", "O 1.44 0.33 -1.46", "Sn -1.92 1.91 1.75", "Sn -1.92 1.91 -1.75", "O -2.62 2.61 0.00", "O -3.14 0.30 -1.57", "O -3.14 0.30 1.57", "O -0.33 3.16 1.57", "O -0.33 3.16 -1.57"], "next_state_found": {"method": "HSE06", "higher_by_eV": {"HSE06": 0.03}, "net_spin_μB": 0, "structure": "One Ta lies 0.33 Å from a 6-fold site of Sn, with 5 O at 1.83 to 1.98 Å. A 3-fold site of O is empty, 2.39 Å from the Ta."}}, {"method": "HSE06", "charge": 2, "stable_for_fermi_levels_eV": null, "net_spin_μB": 1, "structure": "One Ta lies on a 6-fold site of Sn, with 5 O at 1.84 to 1.97 Å. A 3-fold site of O is empty, 2.32 Å from the Ta. Its largest moments, in μB, are 0.19 on Sn and 0.19 on Sn.", "energy_eV": {"HSE06": -3343.899}, "of_which_Kumagai_Oba_correction_eV": 0.569}, {"method": "HSE06", "charge": 1, "stable_for_fermi_levels_eV": [2.26, 2.84], "net_spin_μB": 0, "structure": "One Ta lies on a 6-fold site of Sn, with 5 O at 1.87 to 2.05 Å. A 3-fold site of O is empty, 2.26 Å from the Ta.", "energy_eV": {"HSE06": -3341.645}, "of_which_Kumagai_Oba_correction_eV": 0.126, "nearest_atoms": ["Ta -0.53 0.53 0.85", "Sn -0.18 0.19 -2.34", "O -1.34 1.33 2.33", "O -1.34 1.34 -0.65", "O -1.75 -1.03 0.72", "O 1.03 1.76 0.73", "O 0.49 -0.49 2.31", "Sn 2.01 -2.00 -0.88", "O 1.03 -2.86 0.72", "O 2.87 -1.03 0.73"], "next_state_found": {"method": "HSE06", "higher_by_eV": {"HSE06": 0.04}, "net_spin_μB": 0, "structure": "One Ta lies on a 6-fold site of Sn, with 5 O at 1.86 to 1.97 Å. A 3-fold site of O is empty, 2.26 Å from the Ta."}}], "search": {"charges_tried": [-1, 0, 1, 2, 3, 4], "r2SCAN_relaxations_in_the_small_cell": 243, "r2SCAN_relaxations_in_the_main_cell": 21, "HSE06_relaxations": 6}, "host_crystal": {"lattice": "relaxed in r²SCAN", "primitive_cell_Å": ["0.0000 0.0000 3.2003", "4.7600 0.0000 0.0000", "0.0000 4.7600 0.0000"], "atoms_Å": ["Sn 0.0000 0.0000 0.0000", "Sn 2.3800 2.3800 1.6002", "O 1.4560 1.4560 0.0000", "O 3.3040 3.3040 0.0000", "O 0.9240 3.8361 1.6002", "O 3.8361 0.9240 1.6002"], "static_permittivity_in_r2SCAN_xx_yy_zz": [11.9, 11.9, 9.6], "supercells": {"small": {"atoms": 72, "nearest_image_Å": 9.6}, "main": {"atoms": 120, "nearest_image_Å": 12.4, "matrix": [[-2, 2, -1], [2, -1, -2], [-2, -2, 1]], "k_point": [0.188, -0.23, 0.25]}, "large": {"atoms": 288, "nearest_image_Å": 16.5}}}, "run_times": ["search of many r²SCAN relaxations, four at a time, in the small cell, 11 runs (71 to 72 atoms): 387 to 1,078 s each on 16 vCPUs (AMD EPYC).", "r²SCAN relaxation, in the main cell, 29 runs: 37 to 121 s each on 8 vCPUs (AMD EPYC, Intel Xeon).", "HSE06 band edges, in the primitive cell (6 atoms): 9 s on 32 vCPUs (AMD EPYC).", "r²SCAN band edges, in the primitive cell, 2 runs (6 atoms): 8 s each on 32 vCPUs (AMD EPYC).", "HSE06 relaxation, in the main cell, 7 runs: 5 to 9 s each on one H100.", "r²SCAN relaxation, in the large cell, 4 runs: 4 to 8 s each on one H100.", "PBE0 relaxation, in the main cell, 4 runs: 5 to 7 s each on one H100.", "PBE0 band edges, in the primitive cell (6 atoms): 8 s on 32 vCPUs (AMD EPYC)."]}